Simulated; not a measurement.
{"formula": "KVF4", "space_group": "Pna2_1", "property": "refractive index and optical absorption", "method": {"name": "r²SCAN+U by independent particles, moved to HSE06's gap, without excitons, local fields, phonons or spin–orbit coupling", "program": "dft", "known_error": "We have no test on magnets, and in our tests on 54 other crystals with direct gaps over 1.2 eV, it missed the refractive index measured below the gap by 3% on average."}, "notes": ["In a magnet one shift for all transitions is crude, and those within an ion's own shell, which colour many such crystals, are missing.", "The onsets share the error of HSE06's gap. In our tests on 44 magnetic insulators of 3d metals, HSE06 missed the measured gap, mostly an edge of absorption, by 0.7 eV on average, and was usually too wide.", "Coordinates of k are in the reciprocal axes of the conventional cell.", "The remaining notes are on the crystal's structure and ground state.", "In our tests on five chlorides and bromides, the gap in r²SCAN with a U was up to 1.5 eV too narrow. We have tested no fluoride, whose gap may be several eV too narrow.", "r²SCAN+U can choose the wrong magnetic order, or give one to a crystal that really has none.", "With a U, an order of the d orbitals can distort a crystal far more than it really does."], "caution": "Some of these results are doubtful; see the notes after them.", "values": {"refractive_index_at_long_wavelengths": 1.47, "electronic_permittivity": 2.16, "refractive_index_at_589_nm": 1.48, "refractive_index_at_589_nm_by_polarisation": {"along a": 1.51, "along b": 1.47, "along c": 1.46}, "birefringence_at_long_wavelengths": 0.046, "birefringence_at_589_nm": 0.048, "abbe_number": 61, "onset_of_direct_absorption_at_1_per_μm_eV": 4.86, "onset_above_band_gap_eV": 1.23, "onset_of_direct_absorption_at_10_per_μm_eV": 4.91, "direct_absorption_at_589_nm_per_μm": 0, "efficiency_of_an_ideal_solar_cell_0.5_μm_thick_by_direct_absorption_percent": 0.1}, "structure": {"cell": {"a": 12.224, "b": 7.774, "c": 7.598}, "sites": [["K", "4a", 0.0123, 0.1237, 0], ["K", "4a", 0.0285, 0.625, 0.0012], ["V", "4a", 0.2478, 0.3741, 0.2515], ["V", "4a", 0.2478, 0.3742, 0.7499], ["F", "4a", 0.0961, 0.3633, 0.2057], ["F", "4a", 0.0964, 0.3643, 0.7986], ["F", "4a", 0.1008, 0.8858, 0.7988], ["F", "4a", 0.1015, 0.8851, 0.1995], ["F", "4a", 0.2111, 0.4181, 0.5058], ["F", "4a", 0.2172, 0.8303, 0.4954], ["F", "4a", 0.2456, 0.6189, 0.2022], ["F", "4a", 0.2458, 0.6292, 0.7994]], "relaxed_in": "r²SCAN+U (U = 1 eV on V)", "starting_structure": "a calculated one from the Materials Project"}, "ground_state": {"method": "r²SCAN+U", "program": "dft", "energy_above_hull_meV_per_atom": 0, "magnetic_order": "antiferromagnetic", "kind_of_order_is_decided_in_this_method": false}, "notes_on_the_results": {"notes": ["Every transition is moved up by 1.78 eV, which makes the least direct gap 3.65 eV, as in HSE06. That is also its band gap, to within 0.02 eV.", "The transition across r²SCAN+U's least direct gap, at the zone-boundary point k = (0.5, 0.5, 0), is forbidden or nearly so: its Kane energy 2|p|²/m is under 0.01 eV. No transition at that point up to 3.0 eV higher has a mean Kane energy of 1 eV.", "Direct absorption that is under 1 per μm, but can still matter in a thick piece, begins at the least direct gap of 3.65 eV.", "Some polarisation reaches 1 per μm at 4.85 eV, but from 5.23 to 5.93 eV none does, and only at 7.04 eV do they all. By axis, it is first reached at 7.04 eV along a, 4.88 eV along b and 4.85 eV along c. In between, the strongest absorption falls back to 0.08 per μm, at 5.06 eV.", "Up to 11 eV, the mean ε₂, smoothed by 0.1 eV, has 5 peaks, of which the lowest in energy and the most prominent are 0.32 at 4.9 eV, 0.46 at 6.5 eV, 1.1 at 7.4 eV and 1.8 at 10.1 eV.", "A weaker band lies below the main absorption, and the onset at 1 per μm may be either's.", "The remaining notes are on the crystal's structure and ground state.", "The crystal's structure is within 0.1 Å of space group Pnma.", "The crystal's relaxation began in space group Pnma with 48 atoms in the primitive cell, and didn't keep that symmetry.", "The magnetic order is undecided, since the lowest states are too close to rank with confidence."]}, "run_times": {"this_property": ["HSE06 single point with band energies (48 atoms, 8 k-points, bands at 4 k-points, spin-polarised): 6.4 min on 32 vCPUs (Intel Xeon).", "r²SCAN+U single point with independent-particle optics (48 atoms, 75 k-points, 390 bands, k·p interpolation between the k-points, spin-polarised): 5.8 min on 16 vCPUs (AMD EPYC).", "r²SCAN+U single point with independent-particle optics (48 atoms, 75 k-points, 1 k-point for the optics, 109 empty bands, spin-polarised): 8.5 min on 16 vCPUs (AMD EPYC).", "Together these used 7.2 vCPU-hours."]}}